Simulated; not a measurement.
{"formula": "Ba2Pd6GaSb", "space_group": "R-3m", "property": "optical response and colour of a metal", "method": {"name": "r²SCAN", "program": "dft", "known_error": "In our tests on 21 metals, its reflectance near 633 nm missed the measured one by 4 percentage points in the median, but by 19 to 28 in copper, TiN and AuAl₂, and in an earlier test by 38 in VN."}, "notes": ["The spectrum is that of independent particles, without local fields or spin–orbit coupling. The free electrons' damping isn't calculated, but taken as 0.1 eV. The transitions between bands are smeared by 0.1 eV, and their lifetimes, which would smooth peaks and dips, are left out.", "A reflectance is a flat surface's at normal incidence, and the colour is that of its mirror reflection in daylight. They and ε are means over polarisations. The film is free-standing and has that mean ε, and the sunlight is AM1.5G. The sphere is far smaller than the wavelength, and a value for a range is a mean over photon energy."], "caution": "Some of these results are doubtful; see the notes after them.", "values": {"unscreened_plasma_energy_of_free_electrons_eV": null, "polarisation_of_plasmon_and_onset": "none, as they are those of the mean ε", "lowest_plasmon_eV": null, "interband_onset_eV": null, "reflectance_percent": {"450 nm": 48, "550 nm": 50, "633 nm": 48, "650 nm": 47}, "permittivity_at_633_nm": {"ε1": 3.4, "ε2": 16}, "interband_ε2": {"0.5 eV": 24, "0.75 eV": 32, "1 eV": 40, "1.25 eV": 24, "1.5 eV": 20, "2 eV": 17, "3 eV": 9.0, "5 eV": 4.5}, "colour_CIELAB": {"L*": 76, "a*": -1, "b*": 1, "C*": 1}, "sunlight_absorbed_by_an_opaque_piece_percent": 48, "daylight_through_a_10_nm_film_percent": 29, "width_of_hyperbolic_range_eV": 0.0, "absorption_of_a_small_sphere_in_water_um2_per_um3": {"400 to 700 nm": 20, "700 to 1350 nm": 5.6}, "mean_interband_ε2_from_800_to_2500_nm": 29}, "structure": {"cell": {"a": 6.884, "c": 17.133}, "sites": [["Ba", "6c", 0, 0, 0.2796], ["Pd", "18h", 0.1313, 0.8687, 0.1137], ["Ga", "3a", 0, 0, 0], ["Sb", "3b", 0, 0, 0.5]], "relaxed_in": "r²SCAN", "starting_structure": "a calculated one from the Alexandria database"}, "ground_state": {"method": "r²SCAN", "program": "dft", "energy_above_hull_meV_per_atom": 64, "magnetic_order": "none"}, "notes_on_the_results": {"notes": ["In this method it is a semimetal, whose few free carriers depend on how the Fermi level is smeared. Their plasma energy comes out about 1.1 eV (1.2 across c and 0.8 along c), which is too rough to count as a value, and the plasmon gets none either.", "Up to 8 eV, the mean ε₂ of the transitions between bands has a local peak of 40 at 1.0 eV. It is already over 1 at 0.3 eV, the lowest energy that is looked at, so no onset is given.", "At 633 nm, depending on the polarisation, it reflects 49% across c and 46% along c, a contrast of 4 points by the unrounded values.", "Between 0.5 and 5 eV, a small sphere of it in water absorbs with its most prominent peak at 3.64 eV, where its cross-section for each volume is 56 μm² per μm³ and ε is −0.66 + 5.1i for the polarisation that absorbs most. The sphere's plasmon needs ε₁ near −3.5 and a small ε₂.", "From 1.08 eV to 1.76 eV, ε₁ is negative for one polarisation and positive for another, and that is the widest of several such stretches. But to count as hyperbolic it has to be larger in size than ε₂ in both, and no such range is 0.05 eV wide. Within that stretch it comes nearest at 1.24 eV, where ε is −6.5 + 29i across c and 14 + 17i along c."]}, "run_times": {"this_property": ["r²SCAN single point with independent-particle optics (10 atoms, 320 k-points, 186 bands, k·p interpolation between the k-points): 2.4 min on 4 vCPUs (AMD EPYC)."]}}